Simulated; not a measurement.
{"formula": "MnScInS4", "space_group": "Imma", "property": "electric field gradients and quadrupole couplings", "method": {"name": "r²SCAN", "program": "dft", "known_error": "In our tests on 74 crystals, none a known magnet or with a U, 83 quadrupole couplings lay typically 10% from the measured ones, but small ones can be far off, and in four salts with nearly degenerate d orbitals Fe's Mössbauer splittings were mostly 1.6 to 3 times too large."}, "notes": ["The gradients are for atoms at rest. Vzz is the tensor's principal value of largest size. A coupling is the size of eQVzz/h, for the isotope's tabulated quadrupole moment Q (Stone, IAEA, INDC(NDS)-0833, 2021). A site's number counts its element's sites in the structure's order.", "Spin–orbit coupling is left out, which can move the gradients at and beside In. In our tests it moved some heavy elements' by next to nothing, and Bi's in Bi₂Se₃ by over half.", "The gradients are those of the magnetic state, whose order, uneven filling of the orbitals or slight distortion can give a site a gradient or an asymmetry that the structure's symmetry forbids. Where it makes a site's atoms differ, the largest is given. An NQR line leaves out the hyperfine field of that order, which would split it.", "The remaining notes are on the crystal's structure and ground state.", "r²SCAN can give a metal moments that are too large, or that the real one lacks, and can choose the wrong order."], "caution": "Some of these results are doubtful; see the notes after them.", "structure": {"cell": {"a": 7.502, "b": 7.579, "c": 10.731}, "sites": [["Mn", "4c", 0.25, 0.25, 0.25], ["Sc", "4a", 0, 0, 0], ["In", "4e", 0, 0.25, 0.6342], ["S", "8h", 0, 0.0216, 0.2397], ["S", "8i", 0.2352, 0.25, 0.0067]], "relaxed_in": "r²SCAN", "starting_structure": "a calculated one from the Alexandria database"}, "values": {"sites": {"Mn": {"Vzz_1e21_V_per_m2": 1.53, "asymmetry": 0.24, "isotope": "55Mn", "quadrupole_coupling_size_MHz": 12.2, "highest_NQR_line_MHz": 3.62}, "Sc": {"Vzz_1e21_V_per_m2": -0.58, "asymmetry": 0.53, "isotope": "45Sc", "quadrupole_coupling_size_MHz": 3.07, "highest_NQR_line_MHz": 0.638}, "In": {"Vzz_1e21_V_per_m2": -2.93, "asymmetry": 0.81, "Vzz_axis": "along b", "isotope": "115In", "quadrupole_coupling_size_MHz": 54.8, "highest_NQR_line_MHz": 8.62}, "S1": {"Vzz_1e21_V_per_m2": 9.75, "asymmetry": 0.1, "isotope": "33S", "quadrupole_coupling_size_MHz": 16.4, "highest_NQR_line_MHz": 8.2}, "S2": {"Vzz_1e21_V_per_m2": 8.8, "asymmetry": 0.05, "isotope": "33S", "quadrupole_coupling_size_MHz": 14.8, "highest_NQR_line_MHz": 7.39}}}, "ground_state": {"method": "r²SCAN", "program": "dft", "energy_above_hull_meV_per_atom": 27, "magnetic_order": "antiferromagnetic"}, "notes_on_the_results": {"notes": ["By Löwdin's projections, In's p orbital along the axis of Vzz holds 0.50 electrons, and the two across it 0.49 each on average. These counts move charge from anions to cations, so they compare only between sites with like neighbours, and to about 0.03 electron. In our tests an imbalance of under 0.2 electron followed the gradient poorly.", "At Mn, Sc, S1 and S2, a coarser mesh of k-points may change the gradient by up to a quarter, or by 0.04 × 10²¹ V/m² where it is small.", "Where the asymmetry is near 1, Vzz's sign and axis say little.", "The remaining notes are on the crystal's structure and ground state.", "The ground state's bands, in r²SCAN, touch or overlap only slightly, and that functional can close a real gap."]}, "run_times": {"this_property": ["r²SCAN single point with electric field gradients, 2 runs (28 atoms, spin-polarised): 20 s (96 k-points) and 43 s (200 k-points) on 16 vCPUs (AMD EPYC).", "r²SCAN single point (28 atoms, 150 k-points, spin-polarised): 49 s on 16 vCPUs (AMD EPYC).", "Together these used 30 vCPU-minutes."]}}